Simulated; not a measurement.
{"formula": "CdGa4P4S", "space_group": "R3m", "property": "point defect", "of": {"defect": "P vacancy", "site": ["P", "3a", 0, 0, 0.0516]}, "method": {"name": "r²SCAN supercell at one k-point, searched from several starting structures in PBEsol, corrected for its size, and set against HSE06's band edges", "program": "VASP 6.6.1, with our DFT code for the band edges and the permittivity, and pydefect 0.10.1 for the correction", "known_error": "Seven anion vacancies' levels were 0.6 eV from measured ones on average; formation energies were 0.5 eV off for Schottky and Frenkel pairs, nearly all in halides, and a like calculation of neutral oxygen vacancies was 0.8 eV off."}, "notes": ["The remaining notes are on the crystal's structure and ground state.", "The gap in r²SCAN is typically 20 to 30% too narrow, by our tests."], "caution": "Some of these results are doubtful; see the notes after them.", "structure": {"cell": {"a": 3.885, "c": 48.454}, "sites": [["Cd", "3a", 0, 0, 0], ["Ga", "3a", 0, 0, 0.1969], ["Ga", "3a", 0, 0, 0.4007], ["Ga", "3a", 0, 0, 0.5947], ["Ga", "3a", 0, 0, 0.7988], ["P", "3a", 0, 0, 0.0516], ["P", "3a", 0, 0, 0.2459], ["P", "3a", 0, 0, 0.4497], ["P", "3a", 0, 0, 0.8478], ["S", "3a", 0, 0, 0.6421]], "relaxed_in": "r²SCAN", "starting_structure": "a calculated one, made by putting other elements into a structure from the Materials Project or the Crystallography Open Database and relaxing it with the learned potential PET-OMat"}, "values": {"host_band_gap_eV": 2.36, "stable_charges": [3, 1, 0, -1, -2], "further_charges_may_be_stable": true, "transition_levels": [{"charges": "+3/+1", "above_valence_band_eV": 0.2, "below_conduction_band_eV": 2.17}, {"charges": "+1/0", "above_valence_band_eV": 1.16, "below_conduction_band_eV": 1.2}, {"charges": "0/-1", "above_valence_band_eV": 1.36, "below_conduction_band_eV": 1.0}, {"charges": "-1/-2", "above_valence_band_eV": 2.22, "below_conduction_band_eV": 0.14}], "formation_energy_with_fermi_level_at_valence_band_top_eV": {"+3": 0.77, "+2": 1.24, "+1": 1.16, "0": 2.33, "-1": 3.69, "-2": 5.91, "-3": 8.31}, "formation_energy_with_fermi_level_in_mid_gap_eV": 2.33, "growth_for_these_energies": {"favours_the_defect": "most", "chemical_potentials_from_elements_at_0_K_eV": {"P": -1.05}, "in_equilibrium_with": ["the phases into which the crystal would decompose, in its place", "elemental Ga", "solid GaP from the Materials Project"]}, "opposite_growth": {"chemical_potentials_from_elements_at_0_K_eV": {"P": 0.0}, "in_equilibrium_with": ["the phases into which the crystal would decompose, in its place", "elemental P"], "adds_to_formation_energy_eV": 1.05}, "unpaired_electrons": {"+3": 0, "+1": 0, "0": 1, "-1": 0, "-2": 1}, "capture_of_a_carrier": {"charge_before": 1, "captures": "electron", "zero_phonon_line_eV": 1.2, "relaxation_energy_eV": 0.39, "mean_phonon_energy_meV": 20, "huang_rhys_factor": 19.9, "classical_barrier_to_nonradiative_capture_eV": 0.41, "emission_peak_if_radiative_eV": 0.8, "emission_width_at_300_K_eV": 0.34}}, "ground_state": {"method": "r²SCAN", "program": "our DFT code", "energy_above_hull_meV_per_atom": 21, "magnetic_order": "none"}, "notes_on_the_results": {"notes": ["Charges from +3 to −3 were calculated, in a supercell of 70 atoms whose images lie 10.3 Å apart. There, at one mean-value k-point, away from Γ, VASP relaxed 21 defect structures with PBEsol, and then, with r²SCAN, the best at each charge that the defect held. A relaxation stops, often at its first step in the second functional, once it is predicted to gain under 4 meV more in the first or 8 meV in the second, and that gain is counted. One that runs out of steps may have up to 50 meV left. The size correction (after Kumagai and Oba) uses a static permittivity of 11.1 to 11.2 by axis. Of three sites it is on the one that is lowest at a charge of +3, by 0.84 and 0.98 eV in PBEsol. Its other charges were started only there, and on another site its levels may differ. Of the four sites that P has, only three were calculated.", "Aligned by the mean electrostatic potential, HSE06's valence-band top lies 0.25 eV below r²SCAN's, and its conduction-band bottom 0.20 eV above r²SCAN's, whose gap is 1.91 eV with the supercell's settings. Unless it is said below, a deep level stays put while those edges move, so its depth changes by that edge's shift.", "The level (+3/+1) takes more than one electron at once (negative U), and there the charge +2 lies 0.27 eV higher.", "At a charge of +3, its 3 nearest Ga (at first 2.37 Å away) move about 0.55 Å outwards, and its nearest Cd (at first 2.50 Å away) moves about 0.85 Å outwards. At a charge of +1, its 3 nearest Ga (at first 2.37 Å away) move by up to 0.3 Å outwards, and its nearest Cd (at first 2.50 Å away) moves about 0.9 Å inwards. At a charge of 0, with one unpaired electron and 47% of the atoms' spin on two Ga, one Cd atom nearby moves 1.3 Å towards the site, and then has 3 Ga at 2.86 to 3.26 Å and 3 S at 3.03 to 3.15 Å. At a charge of −1, one Cd atom nearby moves 1.0 Å towards the site, and then has 1 Ga at 2.72 Å and 3 S at 2.75 to 3.09 Å. At a charge of −2, with one unpaired electron and 44% of the atoms' spin on one Cd and two Ga, one Cd atom nearby moves 1.0 Å towards the site, and then has 3 Ga at 2.73 to 3.20 Å and 3 S at 2.81 to 3.12 Å.", "At a charge of −3 it or the atoms near it can rearrange, but the best such structure that was found misses being stable by 0.04 eV where it comes nearest: its 3 nearest Ga (at first 2.37 Å away) move about 0.45 Å inwards, and its nearest Cd (at first 2.50 Å away) moves about 0.75 Å inwards.", "These energies put the crystal 21 meV per atom above its competing phases of other formulas, which is within the functional's error, so it is taken as level with them, which narrows the chemical potentials' range or fixes them.", "At a charge of +1 the defect can capture an electron from the conduction-band bottom, which frees 1.20 eV. The atoms then move, by 4.9 amu^½ Å in mass-weighted distance, and give 0.39 eV to phonons, so the emission peaks at 0.80 eV. Of that relaxation, 0.04 eV is the correction for the cell's size, mostly for the ions' polarisation beyond it. The motion and its forces are only those within the cell. By the forces that set off that motion, the phonons' mean energy is 20 meV, and so the Huang–Rhys factor is 20. That makes the band 0.21 eV wide at half its height in the cold, and 0.34 eV at 300 K. The two states' parabolas cross 0.41 eV up, which is the classical barrier to capture without light. Any error in HSE06's gap passes into these energies. Stiff modes rule the phonons' mean energy, so the Huang–Rhys factor is a lower bound. In our tests in GaN, this method's emission peaks were 0.15 to 0.9 eV too low.", "That near the valence-band top, and at so high a charge, (+3/+1) may not lie in the gap at all, given the error of the correction for the cell's size. That near the conduction-band bottom, and at so high a charge, (−1/−2) may not lie in the gap at all, given the error of the correction for the cell's size.", "With the Fermi level at the valence-band top, S on P's site and a distant vacancy of S together cost 1.1 eV less, so there this vacancy may turn into such a pair. A separate search, for the crystal's doping limits, found this defect lower, with a formation energy at the valence-band top of 5.62 eV at a charge of −2 and 6.99 eV at −3, though perhaps on another site. So a stable charge or a level may be missing or wrong here.", "The level (+3/+1) lies inside r²SCAN's own valence band, and would leave the gap if it moved with that edge to HSE06's. The level (−1/−2) lies inside r²SCAN's own conduction band, and would leave the gap if it moved with that edge to HSE06's. The charge 0 is stable by only 0.10 eV, which is within this method's error, so it may not be stable at all. Only the nearest neighbours are listed, so longer bonds may be left out."]}, "run_times": {"this_property": ["Our DFT code, r²SCAN single point (10 atoms, 49 k-points): 6 s on 4 vCPUs (Intel Xeon Platinum 8375C).", "Our DFT code, HSE06 single point with band energies (10 atoms, 49 k-points, bands at 1 k-point): 39 s on 16 vCPUs (AMD EPYC).", "Our DFT code, r²SCAN single point with band energies (10 atoms, 121 k-points, bands at 4 k-points): 23 s on 4 vCPUs (Intel Xeon Platinum 8259CL).", "Our DFT code, r²SCAN DFPT Γ-point phonons, permittivity and Born charges with their ground state (10 atoms, 100 k-points, 675-point k-mesh for the density and further k-points of its own for the field's response): 76 s on 16 vCPUs (Intel Xeon).", "pydefect, finite-size charge corrections, 25 runs: 2 to 3 s each on 4 vCPUs (AMD EPYC), summing to 65 s.", "Its runs, timed or not, include those on the perfect crystal, and any on an element, but not those behind its hull of competing phases."]}}